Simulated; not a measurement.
{"property": "how strain changes a hop's barrier", "host": "crystalline InGaZnO4 with Ga and Zn ordered", "formula": "InGaZnO4", "defect": "an interstitial N", "symbol": "N_i", "method": "Plane-wave PAW DFT, in a supercell of 168 sites with one k-point away from Γ, Gaussian smearing of 0.01 eV and no symmetry, at 0 K and without vibrations, dispersion or spin–orbit coupling. The starts are the lowest form and the highest saddle of the lowest path for long-range travel that a search with elastic bands had found in r²SCAN, without strain and with an older build. r²SCAN relaxed the atoms to 0.005 eV/Å without strain, and to 0.01 at each strain of the series. The saddle, to twice those forces, came from a minimum-mode search that tested its curvature and order once but not its ends, and was mostly followed by relaxations across that mode and our own Newton steps along it. HSE06 and PBEsol each moved the atoms again, without strain. Each method has its own lattice and elastic constants, and its cutoff's middle is 570 eV in r²SCAN, 510 eV in HSE06 and 510 eV in PBEsol. Each relaxed cell was searched for lower electronic states. A strained one starts from the unstrained structure and magnetic order, so another form may come lower under strain. Dipoles come from the stress less the perfect supercell's, averaged over the defect's own symmetry. Charged formation energies have Kumagai and Oba's correction, with r²SCAN's static permittivity and its slope in the strain. Their dipoles take the band edge's own slope, in place of the program's estimated offset. A barrier is a plain difference of energies.", "known_error": "This kind missed its check against measurements. The main methods missed five measured migration volumes, all small, by 93% of their mean size on average. Only one was in a host with a gap, germanium, where r²SCAN has the right sign but over twice the size. No saddle's anisotropy was checked. A migration volume can depend on the supercell's size, mostly in oxides and Ge. In r²SCAN a larger supercell changed 13 of 77 migration volumes by over 10% and 0.5 Å³, with a median of 19% among those. Ten of them were among the 32 in oxides, and two among the five in Ge.", "definitions": "Strain and stress are positive in tension. The conventional cell's a lies along x and its b in the plane of x and y, and tensors are listed as xx, yy, zz, yz, xz and xy. The elastic dipole is minus the formation energy's slope in the strain, with the atoms' chemical potentials fixed. The relaxation volume is that energy's slope in the pressure, where 1 Å³ is 6.24 meV/GPa. It's the crystal's change of volume at a fixed number of sites. An atom's listed neighbours are only its nearest, and may leave out bonds that are over about a tenth longer. A charged defect's values depend on where its electrons go, and have the Fermi level tied to the valence band's top unless they name the conduction band. Where a strain splits either edge, dipoles and slopes take its mean. The barrier is the saddle's energy over the lowest form's, which needn't lie beside it, and leaves out the defect's formation. The migration dipole is the saddle's less the mean over the lowest form's orientations, and a positive migration volume means that pressure raises the barrier. Under biaxial strain the crystal is a film on the named plane with a free face, and under uniaxial stress a bar along the named direction with free sides, both by linear elasticity.", "notes": ["Another saddle on the path lay within 0.15 eV of this one, and could become the highest under strain.", "This charge needn't be the stable one at a given Fermi level.", "Without strain, one such path runs only along one line, or any equivalent one, and the search found none as low that spreads further."], "host_crystal": {"space_group": "P2/m", "a_b_c_Å": {"r²SCAN": [5.758, 3.296, 8.828], "HSE06": [5.751, 3.292, 8.862], "PBEsol": [5.761, 3.3, 8.824]}, "β_in_r²SCAN_degrees": 103.1, "volume_per_atom_Å3": {"r²SCAN": 11.65, "HSE06": 11.67, "PBEsol": 11.67}, "bulk_modulus_GPa": {"r²SCAN": 176, "HSE06": 171, "PBEsol": 168}, "elastic_constants_in_r²SCAN_GPa": {"C11": 273, "C12": 148, "C13": 137, "C15": 7, "C22": 276, "C23": 134, "C25": -10, "C33": 220, "C35": 2, "C44": 71, "C46": -10, "C55": 70, "C66": 61}, "band_gap_eV": {"r²SCAN": 1.79, "HSE06": 3.03, "PBEsol": 1.14}, "gap_under_pressure_meV_per_GPa": {"r²SCAN": 19.7, "HSE06": 23.1, "PBEsol": 20.7}}, "lowest_form": {"charge": 3, "net_spin_μB": 0, "structure_in_r²SCAN": {"point_group_within_0.1_Å": "m", "in_words": "One N lies between the sites, with 2 O at 1.24 to 1.28 Å and 1 In at 2.33 Å. The host's other largest moves are O by 0.84 Å, Ga by 0.65 Å, In by 0.59 Å and O by 0.48 Å.", "nearest_atoms_Å": ["N 0.00 0.00 0.00", "O -1.24 -0.01 -0.10", "O 0.39 0.01 1.22", "In 1.20 -0.01 -2.00", "Ga -1.41 -0.01 2.09", "O 1.11 -0.01 -4.36"]}, "Bader_charges_and_volumes_in_r²SCAN": "N +0.51 e and 7.5 Å³; the perfect host's Ga +1.97 e and 8.1 Å³; the perfect host's In +1.96 e and 11.7 Å³; the perfect host's O -1.32 e and 13.0 Å³; the perfect host's Zn +1.34 e and 9.9 Å³", "elastic_dipole_eV": {"r²SCAN": [25.5, 11.8, 36.8, 0.0, -1.9, 0.0], "HSE06": [25.3, 10.9, 36.6, 0.0, -0.8, 0.0], "PBEsol": [24.1, 11.4, 35.2, 0.0, -1.5, 0.0]}, "relaxation_volume_Å3": {"r²SCAN": 24.9, "HSE06": 26.1, "PBEsol": 24.4}, "relaxation_volume_with_the_Fermi_level_at_the_conduction_band_Å3": {"r²SCAN": 34.3, "HSE06": 37.1, "PBEsol": 34.3}}, "saddle": {"charge": 3, "net_spin_μB": 0, "structure_in_r²SCAN": {"point_group_within_0.1_Å": "1", "in_words": "One N lies between the sites, with 1 O at 1.29 Å and 1 O at 1.44 Å. One O has 1 N at 1.29 Å, and lies 0.56 Å from a site of O, which in the perfect crystal has 4 neighbours at a mean 2.12 Å. The host's other largest moves are In by 0.64 Å, Zn by 0.52 Å, O by 0.49 Å and O by 0.45 Å.", "nearest_atoms_Å": ["O 0.51 -0.10 -0.38", "N -0.51 0.10 0.38", "O -0.15 1.02 1.43", "In 0.00 1.35 -2.12", "Zn 1.09 -0.66 1.93", "O 0.08 1.25 -4.43"]}, "Bader_charges_and_volumes_in_r²SCAN": "N +0.40 e and 6.7 Å³; O -0.75 e and 11.4 Å³", "elastic_dipole_eV": {"r²SCAN": [17.8, 9.1, 35.2, -4.3, -1.9, -0.2], "HSE06": [17.9, 7.5, 33.6, -4.3, -1.1, -0.2], "PBEsol": [17.1, 8.6, 33.9, -4.0, -1.9, -0.3]}, "relaxation_volume_Å3": {"r²SCAN": 21.6, "HSE06": 22.2, "PBEsol": 21.3}, "relaxation_volume_with_the_Fermi_level_at_the_conduction_band_Å3": {"r²SCAN": 31.1, "HSE06": 33.3, "PBEsol": 31.2}}, "hop": {"largest_moves_between_its_ends": "O by (-0.7, 0.3, 0.0) Å and O by (0.1, -0.3, -0.7) Å", "barrier_eV": {"r²SCAN": 0.98, "HSE06": 1.1, "PBEsol": 0.89}, "migration_dipole_eV": {"r²SCAN": [-7.7, -2.6, -1.6, -4.3, 0.0, -0.2], "HSE06": [-7.3, -3.4, -2.9, -4.3, -0.4, -0.2], "PBEsol": [-7.0, -2.7, -1.3, -4.0, -0.3, -0.3]}, "migration_volume_Å3": {"r²SCAN": -3.2, "HSE06": -3.8, "PBEsol": -3.1}, "slopes_of_the_barrier": {"meV_per_%_of_biaxial_strain": {"(0 0 1)": {"r²SCAN": 84, "HSE06": 70, "PBEsol": 81}}, "meV_per_%_of_strain_under_uniaxial_stress": {"[1 0 0]": {"r²SCAN": 62, "HSE06": 49, "PBEsol": 55}}}, "classical_rates_with_an_assumed_prefactor_of_1e13_per_s": {"at_400_°C": {"log10_of_hops_per_s": {"r²SCAN": 5.7, "HSE06": 4.7, "PBEsol": 6.3}, "factor_at_1_GPa_of_pressure": {"r²SCAN": 1.4, "HSE06": 1.5, "PBEsol": 1.4}, "range_of_the_methods_in_decades": 1.6}}}, "agreement_of_the_methods": "Each of the defect's volumes and slopes has 3 methods. Of the 7 that aren't close to zero, they agree on every sign, and their range is a median 8% of the largest size.", "series_in_r²SCAN": {"hydrostatic_pressure": {"volume_change_%": [-1.5, 0.0, 1.5], "pressure_GPa": [2.74, 0.0, -2.53], "lowest_form": {"mean_distance_from_N_to_its_2_nearest_O_Å": [1.262, 1.261, 1.261]}, "saddle": {"mean_distance_from_N_to_its_2_nearest_O_Å": [1.363, 1.364, 1.365]}, "barrier_eV": [0.923, 0.976, 1.028]}, "biaxial_strain_on_(0 0 1)": {"strain_%": [-2.0, -1.0, 0.0, 1.0, 2.0], "stress_GPa": [-5.51, -2.65, 0.0, 2.46, 4.73], "volume_change_per_unit_strain": 0.77, "lowest_form": {"mean_distance_from_N_to_its_2_nearest_O_Å": [1.266, 1.264, 1.261, 1.259, 1.258]}, "saddle": {"mean_distance_from_N_to_its_2_nearest_O_Å": [1.374, 1.368, 1.364, 1.361, 1.359]}, "barrier_eV": [0.799, 0.889, 0.976, 1.056, 1.126]}, "uniaxial_stress_along_[1 0 0]": {"strain_%": [-1.0, 0.0, 1.0], "stress_GPa": [-1.65, 0.0, 1.64], "volume_change_per_unit_strain": 0.25, "lowest_form": {"mean_distance_from_N_to_its_2_nearest_O_Å": [1.262, 1.261, 1.261]}, "saddle": {"mean_distance_from_N_to_its_2_nearest_O_Å": [1.367, 1.364, 1.362]}, "barrier_eV": [0.911, 0.976, 1.034]}}, "run_times": ["r²SCAN relaxation and search for lower states of the perfect supercell, in the DFT code (168 atoms): 88 s on 16 vCPUs (AMD EPYC).", "r²SCAN relaxation and search for lower states, in the DFT code (169 atoms): 95 s on 16 vCPUs (AMD EPYC).", "r²SCAN relaxations and searches for lower states under strain of the perfect supercell, in the DFT code, 3 runs (168 atoms): 141 to 273 s each on 16 vCPUs (AMD EPYC).", "r²SCAN relaxations and searches for lower states under strain, in the DFT code (169 atoms): 637 s on 16 vCPUs (AMD EPYC).", "r²SCAN saddle search and search for lower states, in the DFT code (169 atoms): 485 s on 16 vCPUs (AMD EPYC).", "r²SCAN saddle searches and searches for lower states under strain, in the DFT code (169 atoms): 1,084 s on 16 vCPUs (AMD EPYC).", "HSE06 relaxation and search for lower states of the perfect supercell, in the DFT code (168 atoms): 39 s on one H100.", "HSE06 relaxation and search for lower states, in the DFT code (169 atoms): 42 s on one H200.", "HSE06 saddle search and search for lower states, in the DFT code (169 atoms): 104 s on one H200.", "PBEsol relaxation and search for lower states of the perfect supercell, in the DFT code (168 atoms): 95 s on 8 vCPUs (AMD EPYC).", "PBEsol relaxation and search for lower states, in the DFT code (169 atoms): 96 s on 8 vCPUs (AMD EPYC).", "PBEsol saddle search and search for lower states, in the DFT code (169 atoms): 113 s on 8 vCPUs (AMD EPYC)."]}